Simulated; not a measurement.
{"property": "binding energies and charge levels of a defect pair", "host": "zinc-blende GaAs", "formula": "GaAs", "space_group": "F-43m", "defect": "C on a site of As next to Mg on a site of Ga", "symbol": "C_As–Mg_Ga", "method": "The defects' values and the gaps are calculated by DFT, and not measured. The main ones are the hybrid HSE06's, with r²SCAN's beside them where those were obtained. The program is the DFT code, a plane-wave PAW code, at 420 eV, with one mean-value k-point in each supercell. In every functional the cell is held at r²SCAN's lattice, and the host's sites and the distances between them are r²SCAN's. At each charge r²SCAN relaxed many starts in the small cell (sites, bonds made or broken, spins and random moves), and the best of those in the main cell. HSE06 then relaxed the best few at the charges that might be stable, with further starts where a carrier might settle on one atom. In the main cell the lowest states' energies add r²SCAN's change from that k-point to a 2×2×2 mesh. Charged cells have Kumagai and Oba's correction (Phys. Rev. B 89, 195205), by our own code, with the static permittivity. Band edges are the perfect crystal's in the same functional, a hybrid's from a coarse mesh plus r²SCAN's change to a fine one, and they aren't shifted to the measured gap. As a check of the size, r²SCAN's lowest structures were relaxed again in the large cell. There is no spin–orbit coupling, dispersion term or vibrational energy. Each run's spin is collinear and fixed. Open shells with no net spin were tried only on dangling bonds in a covalent crystal, or where some moments had turned over by themselves. Holes on separate anions were mostly tried only with parallel spins, so their net spin is undecided.", "known_error": "Against 60 measured levels of pairs, most of them in Si and none a deep one in an oxide, this method's HSE06 missed by 0.09 eV on average and by at most 0.42, so close levels or spins may be in the wrong order, and 14 of the 60 came out metastable or at or beyond a band's edge. Against 18 measured binding energies HSE06 missed by 0.21 eV on average and by at most 0.74, nearly always binding too strongly. Other functionals' values weren't checked against measurements. Levels in wide-gap oxides and nitrides are probably less sure, since they move with the share of exact exchange. The large cell moved about 95% of r²SCAN's levels and bindings by 0.09 eV or less, though it tends to move a layered host's further. Searching 61 defects again, with three times the random moves, found a lower state in HSE06 for 5 of them, by 0.2 to 0.5 eV, and at 7 of 183 stable charges.", "definitions": "The two parts are nearest neighbours of their kinds of site, and an interstitial lies beside its partner or on an atom beside it. A binding energy is the separate parts' energy less the pair's, so it's positive where they attract. At a fixed charge the parts share it in the cheapest way that their counted states allow, which may leave a hole (h⁺) or an electron (e⁻) to the crystal. At a given Fermi level each has its own stable charge, and electrons come and go at that level. A neutral defect is the lowest of its neutral state and its charged ones with their carriers given to the crystal, at the band's edge or self-trapped. Each charge has the lowest sites, shape and spin that were found for it, so a level may join states on unlike sites. Levels are thermodynamic. Stable charges, structures and unlabelled values are HSE06's. A level at or just beyond an edge is of a localised state, and may lie inside the real gap, above all where HSE06's is too narrow. Another functional's values are for the same charges, from its own valence band, and may lie outside its own gap. They're left out where no such state was obtained in it, or its lowest isn't counted. A state isn't counted if a carrier has over 30% of its weight spread on the far half of the atoms, so shallow, hydrogen-like levels are missing, and such a donor or acceptor shows as charged across the gap. Nor is one in which the host breaks down at an extreme charge, by joining its anions with more holes than the parts bring or by further atoms leaving their sites, though most that have a milder charge's shape do count, as do most pairs with v_O at +2. Such states weren't searched in full. A state's energy is its cell's less the perfect cell's, with its electrons exchanged at the valence band's top and no reservoir for its atoms. Its nearest atoms are in Å from its middle. An atom's moment is the spin in its share of the cell, which can be a neighbour's dangling bond's. A small v is a vacancy.", "notes_with_values_in_HSE06_unless_they_name_another_method": [], "band_gap_eV": {"HSE06": 1.35, "r2SCAN": 0.96}, "binding_energies": {"at_fixed_charge": [{"reaction": "C_As(-1) + Mg_Ga(-1) → C_As–Mg_Ga(-2)", "binding_eV": {"HSE06": -0.14, "r2SCAN": -0.11, "r2SCAN_in_the_large_cell": -0.12}}], "by_fermi_level_in_HSE06": [{"fermi_level": "the valence band's top", "reaction": "C_As(-1) + Mg_Ga(-1) → C_As–Mg_Ga(-2)", "binding_eV": {"HSE06": -0.14}}, {"fermi_level": "mid-gap", "reaction": "C_As(-1) + Mg_Ga(-1) → C_As–Mg_Ga(-2)", "binding_eV": {"HSE06": -0.14}}, {"fermi_level": "the conduction band's bottom", "reaction": "C_As(-1) + Mg_Ga(-1) → C_As–Mg_Ga(-2)", "binding_eV": {"HSE06": -0.14}}], "between_neutral_defects_in_HSE06": {"binding_eV": {"HSE06": -0.14}, "with_their_carriers_in_the_crystal": ["C_As–Mg_Ga(-2)", "C_As(-1)", "Mg_Ga(-1)"]}, "further_apart_in_r2SCAN": {"charge": -2, "about": "Some pairings beyond nearest neighbours, on the nearest pair's kinds of site, each relaxed once at its spin, with no search. A negative energy means that it's bound more strongly.", "pairings": [{"sites_apart_Å": 4.7, "energy_above_the_nearest_pair_eV": {"r2SCAN": 0.16}}]}}, "stable_charges_in_HSE06": [-2], "charge_transition_levels": [], "parts_alone": {"C_As": {"stable_charges_in_HSE06": [-1], "charge_transition_levels": []}, "Mg_Ga": {"stable_charges_in_HSE06": [-1], "charge_transition_levels": []}}, "states": [{"method": "HSE06, with r²SCAN's change to the finer mesh in its energy", "charge": -2, "stable_for_fermi_levels_eV": [0.0, 1.35], "net_spin_μB": 0, "structure": "One C lies on a 4-fold site of As, with 3 Ga at 1.99 Å and 1 Mg at 2.15 Å. One Mg lies 0.48 Å from a 4-fold site of Ga, with 1 C at 2.15 Å, 3 As at 2.61 to 2.62 Å and 3 Ga at 3.32 Å. Those two atoms are 2.15 Å apart.", "energy_eV": {"HSE06": 6469.792}, "of_which_Kumagai_Oba_correction_eV": 0.452, "nearest_atoms": ["C 0.62 0.62 0.62", "Mg -0.62 -0.62 -0.62", "Ga -0.61 1.73 1.73", "Ga 1.73 1.73 -0.61", "Ga 1.73 -0.60 1.73", "As 0.51 -2.29 -2.29", "As -2.29 -2.29 0.51", "As -2.29 0.51 -2.29"]}], "search": {"charges_tried": [-4, -3, -2, -1, 0], "r2SCAN_relaxations_in_the_small_cell": 278, "r2SCAN_relaxations_in_the_main_cell": 5, "HSE06_relaxations": 1}, "host_crystal": {"lattice": "relaxed in r²SCAN", "primitive_cell_Å": ["2.8335 -2.8335 0.0000", "-2.8335 0.0000 -2.8333", "2.8335 2.8335 0.0000"], "atoms_Å": ["Ga 0.0000 0.0000 0.0000", "As 1.4167 -1.4167 -1.4167"], "static_permittivity_in_r2SCAN_xx_yy_zz": [13.6, 13.6, 13.6], "supercells": {"small": {"atoms": 64, "nearest_image_Å": 11.3}, "main": {"atoms": 216, "nearest_image_Å": 17.0, "matrix": [[3, 6, 3], [3, 0, 3], [3, 0, -3]], "k_point": [0.23, -0.23, -0.25]}, "large": {"atoms": 440, "nearest_image_Å": 23.7}}}, "run_times": ["search of many r²SCAN relaxations, four at a time, in the small cell, 9 runs (64 atoms): 618 to 2,205 s each on 16 vCPUs (AMD EPYC).", "r²SCAN relaxation, in the main cell: 72 s on 32 vCPUs (AMD EPYC).", "r²SCAN relaxation, in the main cell, 6 runs: 7 to 12 s each on one H100.", "HSE06 band edges, in the primitive cell (2 atoms): 15 s on 32 vCPUs (AMD EPYC).", "r²SCAN band edges, in the primitive cell, 2 runs (2 atoms): 6 to 25 s each on 32 vCPUs (AMD EPYC).", "HSE06 relaxation, in the main cell, 2 runs: 16 to 19 s each on one H100.", "r²SCAN single point, in the main cell on 2×2×2 k-points: 273 s on 32 vCPUs (AMD EPYC).", "r²SCAN single point, in the main cell on 2×2×2 k-points, 3 runs: 11 to 12 s each on one H100.", "r²SCAN single point, in the main cell: 5 s on one H100.", "r²SCAN relaxation, in the large cell, 2 runs: 14 to 19 s each on one H100."]}